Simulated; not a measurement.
{"formula": "Ti2Nb3Cu2", "space_group": "C2/m", "property": "a calculation that gave no result", "of": {"calculation": "magnetocrystalline anisotropy", "settings": {"functional": "r2SCAN", "self-consistent": false}}, "method": {"name": "magnetocrystalline anisotropy, for the crystal as relaxed in r²SCAN", "program": "dft"}, "notes": ["The remaining notes are on the crystal's structure and ground state.", "r²SCAN can give a metal moments that are too large, or that the real one lacks, and can choose the wrong order."], "caution": "The crystal's structure or ground state is in some doubt; see the notes after the results.", "structure": {"cell": {"a": 18.032, "b": 4.443, "c": 2.786, "beta": 90.7}, "sites": [["Ti", "4i", 0.1619, 0, 0.4388], ["Nb", "2a", 0, 0, 0], ["Nb", "4i", 0.4248, 0, 0.307], ["Cu", "4i", 0.2876, 0, 0.9702]], "relaxed_in": "r²SCAN", "starting_structure": "a calculated one from the Alexandria database"}, "ground_state": {"method": "r²SCAN", "program": "dft", "energy_above_hull_meV_per_atom": 86, "magnetic_order": "ferromagnetic", "kind_of_order_is_decided_in_this_method": false}, "notes_on_the_results": {"notes": ["The anisotropy is not settled, since the spins' response to spin–orbit coupling could not be solved.", "The remaining notes are on the crystal's structure and ground state.", "The magnetic order is undecided, since the lowest states are too close to rank with confidence."]}, "run_times": {"this_calculation": ["r²SCAN single point with force-theorem magnetic anisotropy, stopped by an error (7 atoms, 405 k-points, spin-polarised): 25 s on 16 vCPUs (AMD EPYC)."]}}